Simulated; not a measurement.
{"formula": "Ba2Ga5Ge", "space_group": "Cmcm", "property": "electric field gradients and quadrupole couplings", "method": {"name": "r²SCAN", "program": "dft", "known_error": "In our tests on 74 crystals, 83 quadrupole couplings of various elements lay typically 10% from the measured ones, and within 25% four times in five, though small ones can be far off."}, "notes": ["The gradients are for atoms at rest. Vzz is the tensor's principal value of largest size. A coupling is the size of eQVzz/h, for the isotope's tabulated quadrupole moment Q (Stone, IAEA, INDC(NDS)-0833, 2021). A site's number counts its element's sites in the structure's order."], "caution": "Some of these results are doubtful; see the notes after them.", "values": {"sites": {"Ba1": {"Vzz_1e21_V_per_m2": -3.08, "asymmetry": 0.38, "isotope": "137Ba", "quadrupole_coupling_size_MHz": 17.6, "highest_NQR_line_MHz": 9.0}, "Ba2": {"Vzz_1e21_V_per_m2": -1.94, "asymmetry": 0.91, "isotope": "137Ba", "quadrupole_coupling_size_MHz": 11.1, "highest_NQR_line_MHz": 6.27}, "Ga1": {"Vzz_1e21_V_per_m2": -8.48, "asymmetry": 0.19, "Vzz_axis": "along c", "isotope": "69Ga", "quadrupole_coupling_size_MHz": 35.1, "highest_NQR_line_MHz": 17.6}, "Ga2": {"Vzz_1e21_V_per_m2": 9.18, "asymmetry": 0.96, "Vzz_axis": "at 78° to its shortest bond (to Ga)", "isotope": "69Ga", "quadrupole_coupling_size_MHz": 37.9, "highest_NQR_line_MHz": 21.7}, "Ga3": {"Vzz_1e21_V_per_m2": -1.96, "asymmetry": 0.34, "Vzz_axis": "along a", "isotope": "69Ga", "quadrupole_coupling_size_MHz": 8.09, "highest_NQR_line_MHz": 4.12}, "Ge": {"Vzz_1e21_V_per_m2": -9.23, "asymmetry": 0.54, "isotope": "73Ge", "quadrupole_coupling_size_MHz": 43.8, "highest_NQR_line_MHz": 7.12}}}, "structure": {"cell": {"a": 4.583, "b": 19.388, "c": 9.014}, "sites": [["Ba", "4a", 0, 0, 0], ["Ba", "4c", 0, 0.2095, 0.25], ["Ga", "4c", 0, 0.4305, 0.25], ["Ga", "8f", 0, 0.1683, 0.6135], ["Ga", "8f", 0, 0.3629, 0.5039], ["Ge", "4c", 0, 0.569, 0.25]], "relaxed_in": "r²SCAN", "starting_structure": "a calculated one from the Alexandria database"}, "ground_state": {"method": "r²SCAN", "program": "dft", "energy_above_hull_meV_per_atom": 67, "magnetic_order": "none"}, "notes_on_the_results": {"notes": ["By Löwdin's projections, Ga1's p orbital along the axis of Vzz holds 0.73 electrons, and the two across it 0.59 each on average; Ga2's p orbital along the axis of Vzz holds 0.57 electrons, and the two across it 0.72 each on average; Ga3's p orbital along the axis of Vzz holds 0.74 electrons, and the two across it 0.70 each on average. These counts move charge from anions to cations, so they compare only between sites with like neighbours, and to about 0.03 electron. In our tests an imbalance of under 0.2 electron followed the gradient poorly.", "At Ba1, Ba2 and Ge, a coarser mesh of k-points may change the gradient by up to a quarter, or by 0.04 × 10²¹ V/m² where it is small.", "Where the asymmetry is near 1, Vzz's sign and axis say little."]}, "run_times": {"this_property": ["r²SCAN single point with electric field gradients, 2 runs (16 atoms): 21 s (270 k-points) and 46 s (600 k-points) on 16 vCPUs (Intel Xeon).", "r²SCAN single point (16 atoms, 270 k-points): 44 s on 16 vCPUs (Intel Xeon).", "Together these used 30 vCPU-minutes."]}}